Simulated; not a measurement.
{"formula": "C8H5F", "space_group": "P2_1", "property": "spin–orbit splittings at the band edges", "method": {"name": "r²SCAN with spin–orbit coupling", "program": "dft", "known_error": "In our tests on 11 semiconductors with no atom heavier than tellurium, r²SCAN's split-off energies were typically 5% under the measured ones (in Carrier and Wei, arXiv:cond-mat/0403409), while its gaps are usually too narrow, and its spin splittings have had only one test against measurement (Sakano et al., arXiv:1205.3005)."}, "notes": ["The bands, and so the gap, were made self-consistent with spin–orbit coupling, with no atom moved.", "Coordinates of k are in the reciprocal axes of the conventional cell.", "The remaining notes are on the crystal's structure and ground state.", "In a crystal of molecules, the gap in r²SCAN+rVV10 was typically 35 to 45% narrower than by G₀W₀ in our tests."], "structure": {"cell": {"a": 6.962, "b": 5.862, "c": 7.206, "beta": 104.1}, "sites": [["C", "2a", -0.0068, 0, 0.3496], ["C", "2a", 0.1112, 0.8675, 0.3128], ["C", "2a", 0.1859, 0.5032, 0.1805], ["C", "2a", 0.2493, 0.7111, 0.2702], ["C", "2a", 0.3139, 0.3473, 0.132], ["C", "2a", 0.4155, 0.1025, 0.7335], ["C", "2a", 0.4535, 0.7573, 0.3137], ["C", "2a", 0.4851, 0.8988, 0.825], ["H", "2a", 0.1048, 0.6231, 0.6155], ["H", "2a", 0.2552, 0.1906, 0.0613], ["H", "2a", 0.2591, 0.1418, 0.6999], ["H", "2a", 0.3834, 0.7792, 0.8654], ["H", "2a", 0.5057, 0.9168, 0.3843], ["F", "2a", 0.009, 0.9551, 0.8608]], "relaxed_in": "r²SCAN+rVV10", "starting_structure": "a measured one from the Crystallography Open Database"}, "values": {"r²SCAN_gap_without_the_coupling_eV": 3.77, "r²SCAN_gap_with_the_coupling_eV": 3.77, "valence_top_at": "zone-boundary point k = (0.5, 0, 0)", "conduction_bottom_at": "zone-boundary point k = (0.5, 0, −0.5)", "valence_spin_splitting_meV": 0, "valence_spin_splitting_coefficient_α_eV_Å": "under 0.05", "conduction_spin_splitting_meV": 0, "conduction_spin_splitting_coefficient_α_eV_Å": "under 0.05"}, "ground_state": {"method": "r²SCAN+rVV10", "program": "dft", "energy_above_hull_meV_per_atom": 354, "magnetic_order": "none"}, "notes_on_the_results": {"notes": ["Without the coupling, neither edge is a threefold level that lies clear of the other bands, so no split-off energy is given.", "Spins at the valence edge: the band's two branches lie within 1 meV of each other. Near the zone-boundary point k = (0.5, 0, 0) they have no splitting that is linear in k, or one with a coefficient under 0.05 eV Å.", "Spins at the conduction edge: the band's two branches lie within 1 meV of each other. Near the zone-boundary point k = (0.5, 0, −0.5) they have no splitting that is linear in k, or one with a coefficient under 0.05 eV Å.", "The remaining notes are on the crystal's structure and ground state.", "Its volume ends 6% smaller than in the measured structure from which it began. The calculation leaves out thermal and zero-point expansion."]}, "run_times": {"this_property": ["r²SCAN single point (28 atoms, 36 k-points): 6 s on 4 vCPUs (AMD EPYC).", "r²SCAN single point (28 atoms, 150 k-points): 11 s on 16 vCPUs (AMD EPYC).", "r²SCAN single point with band energies, 2 runs (28 atoms, 36 k-points): 6 s (bands at 30 k-points) and 11 s (bands at 101 k-points) on 16 vCPUs (AMD EPYC).", "r²SCAN single point with band energies (28 atoms, 36 k-points, bands at 10 k-points): 13 s on 4 vCPUs (Intel Xeon).", "r²SCAN+SOC single point with band energies (28 atoms, 36 k-points, with a search for the band edges over many further k-points): 47 s on 16 vCPUs (AMD EPYC).", "Together these used 21 vCPU-minutes."]}}